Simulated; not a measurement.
{"formula": "SrNi4P3", "space_group": "P4/mmm", "property": "relaxed structure and formation energy", "method": {"name": "r²SCAN", "program": "dft", "known_error": "On compounds other than oxides and halides in our tests, it missed measured formation enthalpies by 0.06 eV per atom and volumes by 1.6% on average. Its competing phases and elements may have used any of our builds. Put on one zero, their energies agreed within 0.13 meV per atom in nine of ten, but about one magnetic run in fifty ended in another state."}, "notes": ["A learned potential took the relaxation's first steps, and DFT finished it. No distortion of lower symmetry was looked for, except any that an order of spins or orbitals brings, so the crystal may be unstable against one.", "The hull is built from a list of measured and predicted phases of these elements, in the same method. Most of those were relaxed by a learned potential and then loosely by DFT, which in a few left the potential's cell as it was.", "In our tests the cohesive energies of 22 transition metals missed by 0.4 eV per atom on average, and a compound carries its elements' errors in proportion.", "The states at the Fermi level are averaged over about 0.1 eV.", "A label such as P1 counts that element's sites, in the structure's order.", "The formation energy is relative to fcc Sr (ferromagnetic in r²SCAN, unlike the real metal; the moments lower that metal by about 8 meV per Sr atom), ferromagnetic fcc Ni and black P (measured enthalpies usually start from red P or else from white P, which lies higher).", "Our list of phases has no other structure of this formula, so none was compared."], "values": {"formation_energy_eV_per_atom": -0.734, "energy_above_hull_meV_per_atom": 38, "cohesive_energy_eV_per_atom": 4.55, "band_gap_eV": 0.0, "states_at_fermi_level_per_eV_per_atom": 0.6, "unenhanced_sommerfeld_coefficient_mJ_per_K2_per_mol_of_atoms": 1.41, "density_g_per_cm3": 5.76, "volume_Å3_per_atom": 14.96, "magnetic_order": "none", "dimensions_of_bonding": 3, "is_polar": false, "nearest_neighbours_Å": {"Ni–P": 2.22, "Sr–P": 3.2}, "neighbours": {"Sr": "8 P at 3.20 Å [SrP₈ cube]", "Ni": "4 P (2 at 2.22 and 2 at 2.27 Å) and 5 Ni (1 at 2.60 and 4 at 2.64 Å) [NiP₄ tetrahedron, angles 108 to 115°]", "P1": "8 Ni at 2.27 Å", "P2": "4 Ni at 2.22 Å and 4 Sr at 3.20 Å"}, "shortest_distances_of_other_pairs_Å": {"Sr–Ni": 3.53, "Sr–Sr": 3.73}, "lowest_mixture_of_other_formulas": [{"formula": "SrNi9P5", "space_group": "P6_3/mmc", "share_of_atoms": 0.825, "formation_energy_eV_per_atom": -0.701, "structure_is_from": "the Materials Project"}, {"formula": "Sr3P4", "space_group": "Fdd2", "share_of_atoms": 0.158, "formation_energy_eV_per_atom": -1.147, "structure_is_from": "the Materials Project"}, {"formula": "SrNi2P4", "space_group": "Fddd", "share_of_atoms": 0.018, "formation_energy_eV_per_atom": -0.732, "structure_is_from": "the Materials Project"}], "energy_above_that_mixture_meV_per_atom": 38}, "structure": {"cell": {"a": 3.734, "c": 8.586}, "sites": [["Sr", "1a", 0, 0, 0], ["Ni", "4i", 0, 0.5, 0.3487], ["P", "1b", 0, 0, 0.5], ["P", "2h", 0.5, 0.5, 0.2096]], "relaxed_in": "r²SCAN", "before_relaxation": {"source": "a calculated one from the Alexandria database", "space_group": "P4/mmm", "cell": {"a": 3.769, "c": 8.574}, "sites": [["Sr", "1a", 0, 0, 0], ["Ni", "4i", 0, 0.5, 0.3469], ["P", "1b", 0, 0, 0.5], ["P", "2h", 0.5, 0.5, 0.2066]]}}, "notes_on_the_results": {"notes": ["Through its 8 P, Sr shares faces with 4 Sr, edges with 4 Sr and 8 Ni, and corners with 16 Ni. Through its 4 P, Ni shares edges with 2 Sr and 5 Ni, and corners with 4 Sr and 10 Ni (Ni–P–Ni 109 to 180°).", "The relaxed crystal is itself among the listed phases, one from Alexandria.", "No lower state came from starting with parallel or opposed spins."]}, "run_times": {"relaxation_and_ground_state": ["The learned potential PET-OMat, first guess at the structure, which DFT may not use (8 atoms): 10 s on 4 vCPUs (AMD EPYC).", "r²SCAN single point, 10 runs: from 7 s (8 atoms, 256 k-points, light settings) to 19 s (16 atoms, 128 k-points, spin-polarised, light settings) on 4 vCPUs (AMD EPYC), summing to 2.1 min.", "r²SCAN single point (16 atoms, 128 k-points, spin-polarised, light settings): 8 s on 16 vCPUs (AMD EPYC).", "r²SCAN relaxation (8 atoms, 294 k-points, 4 steps): 11 s on 4 vCPUs (AMD EPYC).", "r²SCAN single point with band energies (8 atoms, 384 k-points, bands at 178 k-points): 17 s on 4 vCPUs (AMD EPYC).", "Together these used 13 vCPU-minutes."]}}